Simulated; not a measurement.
{"formula": "CeFe4P12", "space_group": "Im-3", "property": "the gap's shift by zero-point motion and by warming, and its slope", "method": {"name": "the gap with temperature, starting from the crystal as relaxed in r²SCAN", "program": "VASP 6.6.1; our DFT code; the learned potential PET-OMat", "settings": {"functional": "r2SCAN"}, "run_in": "r²SCAN", "by_quantity": ["band gap: r²SCAN's gap plus its shift to 300 K, by r²SCAN's harmonic phonons, and in part a learned potential's expansion of a structure that it relaxed and DFT didn't", "slope of the gap with temperature, zero-point shift of the gap: r²SCAN's harmonic phonons, and in part a learned potential's expansion of a structure that it relaxed and DFT didn't"], "in_general": "Second-order perturbation theory (Allen, Heine and Cardona, non-adiabatic) shifts the ground state's band edges by PBEsol's or r²SCAN's harmonic phonons, corrected for long polar waves. Thermal expansion comes from a learned potential, which relaxes the crystal itself, and its effect from the ground state's method. Anharmonicity, spin–orbit coupling and excitons are omitted. PBE's zero-point shifts mostly lie within 25% of measured ones (Miglio and others, 2020), and slopes are usually too gentle. A run that names no functional takes r²SCAN where the tool allows that for the crystal, and otherwise PBEsol. In our tests on 15 crystals, r²SCAN's zero-point shifts were 40% over measured ones at the median. PBEsol's shifts are ABINIT's or Quantum ESPRESSO 7.5's, with our own pseudopotentials. r²SCAN's are VASP's, from displaced supercells. Our scripts join the sums and work out α, the expansion, supercells' force constants and, outside ABINIT, the longest waves.", "caveats": ["r²SCAN puts the empty f bands of Ce too low, so its conduction edge may have more f character than the real one, and shift differently."]}, "caution": "Some of these results are doubtful; see the notes after them.", "structure": {"cell": {"a": 7.761}, "sites": [["Ce", "2a", 0, 0, 0], ["Fe", "8c", 0.25, 0.25, 0.25], ["P", "24g", 0, 0.151, 0.3513]], "relaxed_in": "r²SCAN", "starting_structure": "a calculated one from the Materials Project"}, "values": {"zero-point_shift_of_the_gap_with_r²SCAN's_phonons_in_meV": -66, "shift_of_the_gap_at_300_K_from_the_static_crystal's_with_r²SCAN's_phonons_in_meV": -82, "change_of_the_gap_with_temperature_near_300_K_with_r²SCAN's_phonons_in_meV/K": -0.104, "change_of_the_gap_with_temperature_near_300_K_at_a_fixed_lattice_with_r²SCAN's_phonons_in_meV/K": -0.073, "zero-point_shift_of_the_gap_at_a_fixed_lattice_with_r²SCAN's_phonons_in_meV": -57, "shift_of_the_gap_at_300_K_at_a_fixed_lattice_with_r²SCAN's_phonons_in_meV": -68, "band_gap_at_300_K_with_r²SCAN's_phonons_in_eV": 0.47, "Fröhlich_coupling_α_of_the_more_strongly_coupled_carrier_with_r²SCAN's_phonons": 1.1}, "notes_on_the_results": {"notes": ["The gap with temperature, by the non-adiabatic theory of Allen, Heine and Cardona in VASP, with r²SCAN's electrons and harmonic phonons in the ground state's own cell. Between the ground state's band edges this calculation has a gap of 0.55 eV.", "At a fixed lattice, zero-point motion moves the valence edge (at Γ) by +17 meV and the conduction edge (at a point near k = (0.46, 0, 0.32)) by −40, and so the gap by −57. At 300 K these are +18, −49 and −68 meV.", "For comparison, the long-range field of polar phonons alone would bind a hole by 12 meV (α = 0.32, with ⟨√m⟩² = 0.83 electron masses), and an electron by 41 meV (α = 1.1, with ⟨√m⟩² = 9.7 electron masses). That is Fröhlich's αħω, with ε∞ = 22.6, ε₀ = 37.7 and a mean polar phonon of 37 meV. The Born charges and ε∞ are by perturbation theory in our DFT code, with r²SCAN.", "The phonons' mean energy is 39 meV. The atoms' root mean square displacements along one axis at 0 and 300 K are, in pm: P 4.2 and 5.8; Fe 3.3 and 4.8; Ce 3.5 and 7.3.", "The thermal expansion is by the quasi-harmonic approximation to first order, in the learned potential PET-OMat, on a structure that the potential relaxed and DFT didn't. Put on the ground state's own cell, it changes the volume by +0.53% at 0 K and +0.83% at 300 K. In r²SCAN that moves the gap by −9 and −14 meV, with a slope of −0.031 meV/K near 300 K. Such potentials' expansions are typically 10 to 20% off measurement. No other learned potential that this tool uses knows all its elements, to check that by.", "In all, the gap lies −66 meV from the static crystal's at 0 K, and −82 meV at 300 K. Near 300 K it changes by −0.104 meV/K: −0.073 by vibrations and −0.031 by expansion. With r²SCAN's static gap of 0.55 eV, that leaves 0.47 eV at 300 K.", "The phonons were calculated in one supercell, of 68 atoms and with one wave vector for its electrons, and interpolated to a mesh of 12×12×12, with a correction for longer polar waves. Halving that mesh moves the shifts at 0 and 300 K by 2 and 1 meV, and the slope by 0.00 meV/K. The sum's broadening, of 20 meV, makes the polar phonons' part of the slope a tenth or two too steep. The conduction edge's shift was taken 0.10 Å⁻¹ from it, at the nearest point that the sums' meshes hold, which makes it less sure. r²SCAN puts the empty f bands of Ce too low, so its conduction edge may have more f character than the real one, and shift differently."], "on_the_method": {"caveats": ["Its expansion is a learned potential's. Such potentials' expansions are typically 10 to 20% off measurement."]}}, "run_times": {"this_calculation": ["Our DFT code, r²SCAN single point, 5 runs (17 atoms, 6×6×6 k-mesh): 43 to 48 s each on 4 vCPUs (Intel Xeon), summing to 3.8 min.", "Our DFT code, r²SCAN DFPT permittivity and Born charges with their ground state (17 atoms, 6×6×6 k-mesh, 8×8×8 k-mesh for the field's response in a reduced basis): 3.1 min on 16 vCPUs (Intel Xeon).", "The learned potential PET-OMat, relaxation, and quasi-harmonic phonons in supercells (17-atom unit cell): 63 s on 4 vCPUs (Intel Xeon).", "Our DFT code, r²SCAN single point with band energies, 5 runs (17 atoms, 5×5×5 k-mesh): from 21 s (bands at 1 k-point) to 46 s (bands at 26 k-points) on 4 vCPUs (Intel Xeon), summing to 3.2 min."]}}